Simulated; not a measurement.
{"formula": "PrCr2Si2C", "space_group": "P4/mmm", "property": "phonon spectrum", "method": {"name": "harmonic phonons by finite displacements in r²SCAN", "program": "Our DFT code for the forces and phonopy 4.13 for the interpolation, with our own scripts for the force constants and sums", "known_error": "In our tests on crystals that r²SCAN makes magnetic metals, the highest optical frequency at Γ, without any longitudinal shift, was typically 4% from the measured one and at worst 19% (12 crystals), but it gave a stable ferromagnet (hcp Co) a large imaginary mode in two programs."}, "notes": ["The force constants are from frozen waves at 7 distinct wavevectors, on a superlattice that is at least 11 Å across.", "The electrons are smeared by 0.15 eV, which weakens any anomaly that comes from the Fermi surface.", "The sums over the modes are given whether or not the crystal survives to each temperature, and leave out anharmonicity, thermal expansion, the electrons' part and the spins' part.", "The sums also lack the part of the 4f electrons that are held in the core.", "The k-points can move a metal's low modes far: in our tests a denser mesh raised one by half in one metal, and made a large imaginary one real in another.", "The spectrum is that of this magnetic state, and weak moments that the real metal lacks could hide an instability.", "An instability that the Fermi surface causes between the calculated wavevectors could be missed, as could a weak one to a uniform strain.", "The Debye temperature is that of a Debye spectrum with the same mean frequency, and can lie far from the usual one, which rests on the sound waves.", "The dispersion's lines are in the reciprocal axes of the conventional cell, and run from Γ up to the wave that doubles the primitive cell. A point with * is interpolated, which is least sure for the lowest branches, and can make a real mode imaginary.", "Our tests of these vibrations against measurement had no crystal with a partly filled 4f shell in the core.", "The remaining notes are on the crystal's structure and ground state.", "Pr is calculated as trivalent, with its 4f electrons held in the core, so their moment and levels are left out. Its PAW file is pslibrary's, regenerated with an added f projector that was set by agreement with VASP.", "r²SCAN puts the magnetic metals Cr, Fe and Co too low in energy beside many of their compounds, so one that has been made can seem unstable, most of all where that element is among its competing phases.", "r²SCAN can give a metal moments that are too large, or that the real one lacks, and can choose the wrong order."], "structure": {"cell": {"a": 3.997, "c": 5.521}, "sites": [["Pr", "1a", 0, 0, 0], ["Cr", "2e", 0, 0.5, 0.5], ["Si", "2h", 0.5, 0.5, 0.2259], ["C", "1b", 0, 0, 0.5]], "relaxed_in": "r²SCAN", "starting_structure": "a calculated one from the Materials Project"}, "values": {"has_imaginary_modes": false, "highest_frequency_cm-1": 625, "optical_frequencies_at_gamma_cm-1": [149, 149, 175, 248, 277, 277, 294, 294, 297, 320, 326, 326, 430, 569, 569], "frequencies_at_zone_boundary_cm-1": {"Z": [98, 98, 123, 123, 130, 187, 236, 249, 278, 278, 292, 292, 325, 325, 345, 455, 566, 566], "X": [115, 123, 139, 187, 196, 203, 205, 259, 272, 284, 301, 302, 312, 314, 316, 412, 533, 610], "R": [122, 130, 137, 180, 195, 210, 213, 214, 285, 289, 297, 311, 313, 320, 339, 441, 528, 617], "M": [125, 125, 126, 132, 161, 206, 206, 257, 290, 295, 295, 327, 327, 356, 385, 410, 622, 622], "A": [126, 126, 132, 137, 182, 194, 194, 230, 309, 309, 318, 318, 343, 352, 377, 423, 625, 625]}, "dispersion_cm-1": {"(ζ, 0, 0)": {"ζ = 0": [0, 0, 0, 149, 149, 175, 248, 277, 277, 294, 294, 297, 320, 326, 326, 430, 569, 569], "ζ = 1/8*": [42, 44, 70, 152, 158, 173, 243, 272, 282, 295, 295, 299, 313, 324, 327, 426, 565, 576], "ζ = 1/4*": [81, 83, 115, 159, 172, 189, 232, 256, 290, 295, 297, 301, 308, 318, 321, 417, 553, 591], "ζ = 3/8*": [107, 113, 133, 174, 177, 217, 230, 231, 286, 287, 300, 308, 309, 313, 314, 412, 539, 605], "ζ = 1/2": [115, 123, 139, 187, 196, 203, 205, 259, 272, 284, 301, 302, 312, 314, 316, 412, 533, 610]}, "(ζ, ζ, 0)": {"ζ = 0": [0, 0, 0, 149, 149, 175, 248, 277, 277, 294, 294, 297, 320, 326, 326, 430, 569, 569], "ζ = 1/8*": [55, 59, 97, 152, 169, 172, 239, 270, 285, 292, 297, 301, 310, 313, 334, 422, 570, 575], "ζ = 1/4*": [95, 104, 133, 154, 175, 222, 231, 238, 281, 294, 295, 305, 314, 318, 346, 411, 583, 592], "ζ = 3/8*": [117, 122, 131, 148, 182, 193, 210, 266, 276, 292, 293, 318, 323, 353, 365, 409, 609, 613], "ζ = 1/2": [125, 125, 126, 132, 161, 206, 206, 257, 290, 295, 295, 327, 327, 356, 385, 410, 622, 622]}, "(0, 0, ζ)": {"ζ = 0": [0, 0, 0, 149, 149, 175, 248, 277, 277, 294, 294, 297, 320, 326, 326, 430, 569, 569], "ζ = 1/8*": [30, 30, 46, 147, 147, 175, 246, 277, 277, 290, 294, 294, 325, 326, 326, 434, 569, 569], "ζ = 1/4*": [58, 58, 89, 142, 142, 177, 242, 275, 277, 277, 293, 293, 325, 325, 335, 443, 568, 568], "ζ = 3/8*": [84, 84, 119, 132, 132, 182, 238, 258, 278, 278, 292, 292, 325, 325, 342, 452, 567, 567], "ζ = 1/2": [98, 98, 123, 123, 130, 187, 236, 249, 278, 278, 292, 292, 325, 325, 345, 455, 566, 566]}}, "density_of_states": {"bin_width_cm-1": 40, "percent_of_modes": [0, 1, 7, 13, 10, 10, 8, 23, 11, 1, 5, 1, 0, 2, 5, 4]}, "mean_frequency_cm-1": 284, "mean_frequency_by_element_cm-1": {"Pr": 129, "Cr": 243, "Si": 287, "C": 516}, "debye_temperature_of_the_mean_frequency_K": 545, "widest_gap_cm-1": 73, "branch_groups": [{"branches": 15, "range_cm-1": [0, 385], "kinetic_energy_percent": {"Si": 40, "Cr": 39, "Pr": 20}}, {"branches": 1, "range_cm-1": [408, 455], "kinetic_energy_percent": {"C": 93}}, {"branches": 2, "range_cm-1": [528, 625], "kinetic_energy_percent": {"C": 95}}], "zero_point_energy_meV_per_atom": 52.8, "vibrational_free_energy_meV_per_atom": {"50 K": 53, "100 K": 51, "200 K": 41, "298 K": 22, "600 K": -74, "1000 K": -260}, "vibrational_entropy_J_per_K_mol_atoms": {"50 K": 1.0, "100 K": 5.0, "200 K": 14.4, "298 K": 22.2, "600 K": 38.1, "1000 K": 50.4}, "isochoric_heat_capacity_J_per_K_mol_atoms": {"50 K": 2.8, "100 K": 9.4, "200 K": 17.7, "298 K": 21.0, "600 K": 23.8, "1000 K": 24.5}, "isochoric_specific_heat_at_298_K_J_per_g_K": 0.402, "mean_on_site_force_constant_N_per_m": {"Pr": 150, "Cr": 200, "Si": 141, "C": 197}, "rms_displacement_along_one_axis_at_298_K_Å": {"Pr": 0.063, "Cr": 0.062, "Si": 0.067, "C": 0.067}, "rms_displacement_along_one_axis_at_0_K_Å": {"Pr": 0.032, "Cr": 0.039, "Si": 0.047, "C": 0.055}, "rms_displacement_by_axis_at_298_K_Å": {"Pr": {"c": 0.063, "perpendicular to c": 0.063}, "Cr": {"c": 0.064, "perpendicular to c": 0.06}, "Si": {"c": 0.069, "perpendicular to c": 0.067}, "C": {"c": 0.075, "perpendicular to c": 0.063}}}, "ground_state": {"method": "r²SCAN", "program": "our DFT code", "energy_above_hull_meV_per_atom": 34, "magnetic_order_without_4f_moments": "antiferromagnetic"}, "notes_on_the_results": {"notes": ["The zone's boundary is listed only where a wave doubles the cell. The softest mode there has 94% of its kinetic energy on Pr, and moves the atoms mostly perpendicular to c. Pr moves furthest.", "The forces are those of its calculated antiferromagnetic order at 0 K."]}, "run_times": {"this_property": ["Our DFT code, r²SCAN single point, 29 runs (spin-polarised): from 22 s (12 atoms, 600 k-points) to 20 min (48 atoms, 150 k-points) on 16 vCPUs (Intel Xeon), summing to 2.3 h.", "phonopy, phonon spectrum and thermal properties from given force constants (6 atoms): 2 s on 4 vCPUs (Intel Xeon).", "phonopy, phonon density of states from given force constants (6 atoms): 1 s on 4 vCPUs (Intel Xeon).", "phonopy, phonon dispersion from given force constants (6 atoms): 1 s on 4 vCPUs (Intel Xeon).", "Together these used 37 vCPU-hours."]}}